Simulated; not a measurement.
{"material": "amorphous SiO₂/largely crystalline HfO₂ with an oxide layer of 50% Gd and 50% Y", "family": "dipole layers between amorphous silica and largely crystalline hafnia", "design": {"dopant": "Y", "codopant": "Gd", "share": 50}, "added_cations_1e14_per_cm2": {"Gd": 3.63, "Y": 3.63}, "method": "Learned potentials made this structure. NEP89 quenched the two films, and PET-MAD relaxed them, and then, with every mass set to 25 u, melted the middle of the stack at 5000 K, held it at 3200 K for 4.5 ps, cooled it to 1400 K in 9 ps and then to 100 K, and relaxed it. r²SCAN in VASP at 420 eV (PAW, Γ point, dipole correction) then relaxed it for up to 12 steps, towards 0.12 eV/Å. Atoms tagged 0 stayed where the potentials put them, and those tagged 2 moved as one body. A threshold shift is the vacuum step of a blank, which is the same stack with a layer of HfO₂, less this stack's. The learned potential is poor for open 4f shells, so it melted Y in place of Gd, and only the DFT relaxation tells the two apart. There Gd is trivalent, with its 4f electrons held in the core, so their levels are left out of the gap. Our DFT code has no PAW file of Eu, Gd or Yb with 4f in the core, so VASP calculated these cells. The undoped ones are our DFT code's.", "check_against_measurements": "This method missed its check: for six elements, differences between mean shifts were 0.32 V off, where 0.25 was allowed and predicting no change gives 0.44. That supports a large change's direction, and not its size. The other quantities are unchecked. Measured with Gd alone, in other stacks: about −0.35 V from a cap of unknown dose, though +0.11 V without the gate's silicon overlayer (Caraveo-Frescas et al., Applied Physics Letters, 2012). Measured with Y alone, in other stacks: −0.14 V for 0.1 nm of its oxide, and −0.22 V for 0.7 nm (Zheng et al., IEEE Transactions on Electron Devices, 2022).", "limits": "There is no silicon channel, gate metal or fixed charge, and the layer was put at the interface by hand. The potentials have no explicit long-range electrostatics. PET-MAD's energies favour large dipoles more than r²SCAN's do, so it probably exaggerates differences between layers. The slab's free faces can set its gap. The melt's height is fixed by an assumed volume for each oxide, which the added thickness mostly repeats.", "note": "This is one small glass. Its step scatters from glass to glass by 0.6 to 1.2 V, depending on the layer, so only the mean of many is a prediction. A state's shares are of its weight inside VASP's PAW spheres, and another division would give other shares.", "zero_of_the_shifts": "The blank only adds HfO₂ to HfO₂, which should shift nothing, yet its vacuum step lies 0.26 ± 0.05 V from that of the stack with no layer, for an unknown cause. So the zero of these shifts is unsure by about that much, and those from the blank were mostly more negative than the measured ones.", "threshold_shift_of_all_cells_V": {"mean": -0.5, "standard_error": 0.072, "cells": 128, "mean_from_the_stack_with_no_layer": -0.236}, "r2SCAN": {"vacuum_step_hafnia_less_silica_eV": -1.706, "slab_gap_eV": 4.278, "highest_filled_state_shares": {"O": 0.93, "Si": 0.0, "Hf": 0.07, "Gd": 0.0, "Y": 0.0}, "lowest_empty_state_shares": {"O": 0.13, "Si": 0.0, "Hf": 0.86, "Gd": 0.01, "Y": 0.0}, "threshold_shift_V": -0.222, "largest_force_left_eV_per_angstrom": 0.087, "dopants": {"Gd": {"effective_coordination_number": 5.54, "oxygen_bond_angstrom": 2.313, "share_of_its_oxygens_on_Si": 0.42, "share_of_its_oxygens_on_Hf": 0.68}, "Y": {"effective_coordination_number": 5.4, "oxygen_bond_angstrom": 2.268, "share_of_its_oxygens_on_Si": 0.55, "share_of_its_oxygens_on_Hf": 0.5}}, "Si_O_Si_bridges": 42, "oxygens_on_one_Si": 13, "O_O_bonds": 0}, "structure_from_the_learned_potentials": {"cell_angstrom": [10.5, 10.5, 29.0], "elements": "O O O O Si O O Si Si Si O O Si O O O O Si Si O O O O O Si Si O Si O O O O O Si Si Si O Si Si Si Si O O O O O O Si O O O O O O O O O O Si Si Si O O Si O O Si O O O Si O O O O O Hf O O Hf O O O O Hf O O O O O O O Hf O Hf O Hf O O Hf O O Hf Hf Hf Hf O Hf Hf O O Hf O O Hf O O O O O O Hf Hf O Hf O O O O O Hf Hf Hf O O Hf O Hf O O Hf O O O O O O O Gd Gd Gd Y O O O O Y O O O Y Gd O Y", "tags": "10110100000110001001000101100101011111111000110110010101111011101001000121111222212212211111221112221112111221121212212121112112121222221221122211111111111111111111", "positions_angstrom": [[3.61, 6.037, 12.367], [8.428, 9.501, 7.441], [1.4, 2.437, 9.54], [7.838, 3.693, 11.92], [6.46, 1.243, 5.964], [8.29, 7.82, 12.133], [7.334, 5.438, 5.682], [0.918, 10.482, 6.479], [5.293, 10.36, 8.209], [8.407, 6.592, 6.14], [3.147, 2.494, 6.048], [6.039, 4.354, 16.673], [6.842, 8.046, 11.383], [2.041, 4.934, 6.018], [6.105, 4.55, 7.931], [6.341, 0.931, 7.557], [5.208, 0.064, 9.802], [0.314, 2.493, 8.291], [7.405, 8.448, 8.136], [1.197, 10.183, 10.35], [0.814, 1.424, 7.201], [8.409, 8.034, 5.309], [5.873, 8.886, 7.748], [4.619, 5.239, 10.097], [0.693, 5.272, 6.885], [6.937, 0.026, 15.148], [5.879, 1.784, 12.217], [3.574, 0.929, 6.093], [9.287, 2.164, 8.684], [5.419, 2.81, 9.658], [3.861, 0.274, 7.568], [1.604, 1.515, 12.131], [2.281, 0.068, 5.581], [0.284, 9.451, 9.205], [2.158, 5.424, 11.841], [0.228, 5.34, 14.44], [5.346, 4.267, 12.597], [0.532, 6.441, 9.59], [8.835, 1.169, 9.914], [6.633, 3.162, 12.778], [0.473, 0.394, 11.668], [7.872, 6.982, 7.632], [10.147, 10.115, 5.53], [5.003, 0.852, 5.295], [5.748, 8.815, 12.265], [10.458, 7.941, 9.609], [0.218, 3.897, 7.55], [5.655, 1.475, 10.536], [9.73, 1.377, 11.264], [9.927, 5.966, 6.114], [1.153, 6.205, 8.113], [5.45, 0.44, 14.657], [7.592, 0.254, 5.304], [0.922, 5.371, 12.929], [3.555, 4.084, 8.058], [7.298, 1.253, 10.256], [1.781, 6.393, 10.638], [8.452, 0.442, 14.644], [2.31, 2.378, 10.886], [6.264, 4.364, 6.3], [4.986, 5.529, 11.62], [9.372, 10.209, 9.447], [9.907, 5.457, 10.15], [4.898, 4.13, 8.972], [2.451, 3.904, 11.409], [6.743, 2.852, 5.85], [3.355, 4.049, 6.433], [3.753, 1.65, 11.037], [0.94, 9.397, 7.683], [4.732, 4.597, 5.744], [8.635, 9.6, 5.832], [7.222, 8.326, 9.802], [4.754, 9.602, 21.89], [4.695, 9.114, 16.736], [5.758, 10.026, 19.068], [3.893, 6.378, 18.14], [4.803, 4.475, 18.266], [7.523, 0.855, 23.65], [2.226, 9.6, 21.684], [0.983, 2.602, 23.272], [7.523, 7.858, 23.661], [0.343, 3.976, 15.306], [7.523, 4.35, 23.656], [5.08, 4.356, 23.698], [1.82, 2.723, 16.13], [5.08, 7.85, 23.701], [4.759, 2.604, 21.885], [6.577, 7.55, 18.901], [4.14, 6.511, 15.112], [9.069, 4.26, 19.99], [3.178, 4.453, 19.939], [7.088, 0.649, 16.654], [6.228, 2.602, 23.279], [10.002, 9.601, 21.893], [1.761, 9.972, 15.956], [2.15, 8.272, 16.994], [2.505, 2.489, 19.547], [5.081, 0.854, 23.701], [7.474, 6.11, 21.701], [6.227, 9.602, 23.282], [0.731, 1.298, 20.06], [3.502, 8.019, 20.033], [7.654, 9.486, 19.514], [0.978, 6.102, 23.275], [9.71, 2.462, 19.299], [1.474, 9.967, 19.718], [0.605, 10.214, 17.908], [3.64, 7.852, 22.17], [6.223, 6.103, 23.282], [8.627, 0.822, 19.933], [4.289, 2.568, 18.478], [8.887, 7.854, 22.183], [0.918, 7.994, 19.623], [7.473, 9.604, 21.697], [2.251, 6.429, 19.588], [4.757, 6.104, 21.882], [10.336, 4.356, 23.703], [3.158, 4.364, 16.572], [2.276, 7.855, 23.648], [1.131, 2.933, 18.169], [10.003, 6.106, 21.889], [2.56, 6.38, 16.416], [4.841, 8.261, 18.499], [3.193, 0.591, 19.853], [3.643, 4.353, 22.167], [0.535, 1.181, 15.674], [8.657, 9.378, 17.814], [2.23, 2.605, 21.684], [3.192, 2.744, 14.519], [2.277, 4.349, 23.641], [9.33, 0.412, 16.624], [3.645, 0.852, 22.167], [8.891, 4.354, 22.182], [10.336, 0.854, 23.701], [10.006, 2.606, 21.889], [0.982, 9.6, 23.274], [8.677, 5.857, 17.582], [8.894, 0.853, 22.179], [2.276, 0.85, 23.638], [6.789, 3.274, 14.385], [7.856, 5.961, 19.434], [2.227, 6.109, 21.688], [10.334, 7.85, 23.705], [7.479, 2.608, 21.695], [6.256, 4.824, 19.46], [0.146, 9.843, 12.793], [6.357, 6.407, 11.546], [2.887, 1.011, 16.696], [8.236, 4.189, 16.14], [4.712, 4.348, 14.898], [5.0, 0.754, 17.377], [8.735, 5.595, 11.879], [10.284, 9.132, 15.732], [9.027, 2.384, 17.407], [1.224, 5.95, 17.985], [7.019, 8.905, 14.911], [10.299, 7.775, 17.65], [9.133, 5.574, 14.2], [8.753, 7.795, 20.067], [0.921, 6.554, 15.241], [9.123, 8.908, 13.882], [4.856, 8.54, 14.448], [2.949, 9.762, 14.316], [3.753, 1.076, 13.284]]}, "structure_after_r2SCAN": {"cell_angstrom": [10.5, 10.5, 29.0], "elements": "O O O O Si O O Si Si Si O O Si O O O O Si Si O O O O O Si Si O Si O O O O O Si Si Si O Si Si Si Si O O O O O O Si O O O O O O O O O O Si Si Si O O Si O O Si O O O Si O O O O O Hf O O Hf O O O O Hf O O O O O O O Hf O Hf O Hf O O Hf O O Hf Hf Hf Hf O Hf Hf O O Hf O O Hf O O O O O O Hf Hf O Hf O O O O O Hf Hf Hf O O Hf O Hf O O Hf O O O O O O O Gd Gd Gd Y O O O O Y O O O Y Gd O Y", "tags": "10110100000110001001000101100101011111111000110110010101111011101001000121111222212212211111221112221112111221121212212121112112121222221221122211111111111111111111", "positions_angstrom": [[3.739, 6.033, 12.362], [8.428, 9.501, 7.441], [1.417, 2.455, 9.525], [7.977, 3.729, 11.776], [6.46, 1.243, 5.964], [8.413, 7.866, 12.136], [7.334, 5.438, 5.682], [0.918, 10.482, 6.479], [5.293, 10.36, 8.209], [8.407, 6.592, 6.14], [3.147, 2.494, 6.048], [6.354, 4.58, 16.542], [6.972, 8.113, 11.382], [2.041, 4.934, 6.018], [6.105, 4.55, 7.931], [6.341, 0.931, 7.557], [5.224, 0.062, 9.799], [0.314, 2.493, 8.291], [7.405, 8.448, 8.136], [1.266, 10.247, 10.304], [0.814, 1.424, 7.201], [8.409, 8.034, 5.309], [5.873, 8.886, 7.748], [4.706, 5.299, 10.055], [0.693, 5.272, 6.885], [7.234, 0.228, 15.028], [5.982, 1.832, 12.167], [3.574, 0.929, 6.093], [9.287, 2.164, 8.684], [5.449, 2.823, 9.649], [3.861, 0.274, 7.568], [1.664, 1.582, 12.109], [2.281, 0.068, 5.581], [0.331, 9.466, 9.212], [2.3, 5.455, 11.776], [0.469, 5.47, 14.388], [5.501, 4.289, 12.481], [0.639, 6.476, 9.609], [8.866, 1.16, 9.914], [6.794, 3.202, 12.671], [0.565, 0.43, 11.649], [7.872, 6.982, 7.632], [10.147, 10.115, 5.53], [5.003, 0.852, 5.295], [5.912, 8.944, 12.24], [10.545, 7.964, 9.668], [0.218, 3.897, 7.55], [5.694, 1.478, 10.507], [9.766, 1.35, 11.27], [9.927, 5.966, 6.114], [1.153, 6.205, 8.113], [5.717, 0.641, 14.616], [7.592, 0.254, 5.304], [1.073, 5.409, 12.858], [3.555, 4.084, 8.058], [7.326, 1.217, 10.228], [1.946, 6.45, 10.586], [8.768, 0.548, 14.508], [2.366, 2.403, 10.843], [6.264, 4.364, 6.3], [5.105, 5.578, 11.567], [9.413, 10.206, 9.442], [10.06, 5.461, 10.195], [4.898, 4.13, 8.972], [2.562, 3.938, 11.317], [6.743, 2.852, 5.85], [3.355, 4.049, 6.433], [3.814, 1.668, 11.01], [0.94, 9.397, 7.683], [4.732, 4.597, 5.744], [8.635, 9.6, 5.832], [7.291, 8.356, 9.794], [5.284, 9.825, 21.754], [4.995, 9.303, 16.692], [6.213, 10.226, 18.948], [4.291, 6.612, 18.006], [5.189, 4.719, 18.153], [8.053, 1.079, 23.514], [2.755, 9.823, 21.548], [1.513, 2.825, 23.137], [8.052, 8.081, 23.526], [0.566, 4.118, 15.273], [8.052, 4.574, 23.52], [5.609, 4.579, 23.563], [2.1, 2.908, 16.059], [5.609, 8.073, 23.565], [5.288, 2.827, 21.749], [7.05, 7.768, 18.854], [4.425, 6.681, 15.05], [9.527, 4.476, 19.882], [3.63, 4.677, 19.82], [7.446, 0.902, 16.51], [6.758, 2.826, 23.143], [10.531, 9.825, 21.757], [2.045, 10.16, 15.913], [2.438, 8.435, 16.868], [2.946, 2.714, 19.43], [5.611, 1.078, 23.565], [8.004, 6.334, 21.565], [6.756, 9.825, 23.146], [1.21, 1.524, 19.979], [4.019, 8.212, 19.94], [8.09, 9.697, 19.416], [1.508, 6.326, 23.139], [10.161, 2.666, 19.196], [1.925, 10.209, 19.629], [0.976, 10.398, 17.862], [4.17, 8.075, 22.034], [6.752, 6.326, 23.146], [9.132, 1.005, 19.848], [4.693, 2.819, 18.357], [9.417, 8.077, 22.048], [1.437, 8.237, 19.567], [8.002, 9.827, 21.561], [2.712, 6.663, 19.484], [5.287, 6.328, 21.746], [10.865, 4.579, 23.568], [3.441, 4.547, 16.511], [2.806, 8.079, 23.512], [1.506, 3.154, 18.114], [10.533, 6.329, 21.753], [2.855, 6.556, 16.334], [5.315, 8.459, 18.417], [3.657, 0.814, 19.69], [4.173, 4.577, 22.031], [0.842, 1.368, 15.586], [9.0, 9.622, 17.698], [2.759, 2.828, 21.548], [3.382, 2.933, 14.442], [2.806, 4.572, 23.505], [9.634, 0.614, 16.476], [4.175, 1.076, 22.032], [9.421, 4.578, 22.046], [10.866, 1.077, 23.566], [10.535, 2.829, 21.754], [1.511, 9.823, 23.138], [9.049, 6.066, 17.49], [9.423, 1.077, 22.043], [2.806, 1.074, 23.502], [7.007, 3.373, 14.264], [8.292, 6.163, 19.336], [2.757, 6.332, 21.552], [10.864, 8.074, 23.57], [8.008, 2.831, 21.559], [6.684, 5.05, 19.301], [0.326, 9.832, 12.75], [6.441, 6.493, 11.564], [3.173, 1.226, 16.635], [8.562, 4.362, 16.087], [4.964, 4.52, 14.788], [5.333, 0.97, 17.277], [8.868, 5.636, 11.88], [10.603, 9.32, 15.683], [9.409, 2.549, 17.356], [1.599, 6.162, 17.956], [7.282, 9.091, 14.862], [10.674, 8.026, 17.678], [9.367, 5.755, 14.189], [9.27, 8.015, 19.909], [1.246, 6.664, 15.131], [9.367, 8.892, 13.894], [5.099, 8.709, 14.386], [3.195, 9.945, 14.278], [3.921, 1.232, 13.254]]}, "run_times": ["melt and quench of 2 cells with the learned potential PET-MAD, 64 runs (164 atoms): 1,919 to 4,267 s each on 4 vCPUs (AMD EPYC, Intel Xeon).", "r²SCAN relaxation in VASP, 128 runs (164 atoms): 941 to 3,904 s each on 16 vCPUs (AMD EPYC, Intel Xeon).", "HSE06 single point in VASP, 4 runs (164 atoms): 1,253 to 2,311 s each on 16 vCPUs (AMD EPYC, Intel Xeon)."]}